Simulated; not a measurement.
{"formula": "Sr2CaMoO6", "space_group": "P2_1/c", "property": "point defect", "of": {"defect": "interstitial H"}, "method": {"name": "HSE06 supercell at one k-point, with the atoms held where r²SCAN left them after a search in PBEsol, and corrected for its size", "program": "VASP 6.6.1, with our DFT code for the band gap and the permittivities, and pydefect 0.10.1 for the correction", "known_error": "This sort of defect wasn't checked systematically, but donors' levels deeper than 0.1 eV were 0.3 eV from measured ones on average, and anion vacancies' 0.5 eV."}, "notes": ["Charges from +1 to −1 were calculated, in a supercell of 80 atoms whose images lie 11.5 Å apart. There, at one mean-value k-point, away from Γ, VASP relaxed eleven defect structures with PBEsol, and then, with r²SCAN, the best at each charge that the defect held. A relaxation stops, often at its first step in the second functional, once it is predicted to gain under 4 meV more in the first or 8 meV in the second, and that gain is counted. One that runs out of steps may have up to 50 meV left. The size correction (after Kumagai and Oba) uses a static permittivity of 21 to 25 by axis.", "Only its likeliest places were calculated, so a lower one may have been missed. Only the nearest neighbours are listed, so longer bonds may be left out.", "In such a compound of Mo, HSE06's gap may be too wide as well as too narrow, and the levels' depths err with it.", "The remaining notes are on the crystal's structure and ground state.", "The gap in r²SCAN is typically 20 to 30% too narrow, by our tests."], "caution": "Some of these results are doubtful; see the notes after them.", "structure": {"cell": {"a": 5.749, "b": 5.871, "c": 9.979, "beta": 124.98}, "sites": [["Sr", "4e", 0.2583, 0.044, 0.7486], ["Ca", "2a", 0, 0, 0], ["Mo", "2d", 0.5, 0, 0.5], ["O", "4e", 0.191, 0.0268, 0.2733], ["O", "4e", 0.2714, 0.687, 0.04], ["O", "4e", 0.3644, 0.2322, 0.0475]], "relaxed_in": "r²SCAN", "starting_structure": "a measured one from the Crystallography Open Database"}, "values": {"host_band_gap_eV": 3.78, "stable_charges": [1, 0], "further_charges_may_be_stable": true, "transition_levels": [{"charges": "+1/0", "above_valence_band_eV": null, "below_conduction_band_eV": null}]}, "ground_state": {"method": "r²SCAN", "program": "our DFT code", "energy_above_hull_meV_per_atom": 0, "magnetic_order": "none"}, "notes_on_the_results": {"notes": ["VASP then ran HSE06 on two of the defect's structures and on the perfect cell, with the atoms held. Those are the states that were stable in r²SCAN or might become so, and the hybrid hasn't tested any other charge. The valence-band top is the perfect cell's highest level, moved by r²SCAN's step from its k-point to the true top, and the gap of 3.8 eV is HSE06's by our DFT code.", "As the Fermi level rises through the gap, the defect's charge goes from +1 to 0. (+1/0) isn't settled: at a charge of 0, the study in r²SCAN, with self-interaction taken out, traps its electron, and the hybrid binds it less than that study does, and by under 0.6 eV if at all, on a structure from that study. It isn't known whether the defect can turn negative.", "Counting from the valence-band top, the study from r²SCAN's energies, in the same gap, has (+1/0) at 3.09 eV. That study's energy at a charge of 0 isn't plain r²SCAN's, whose self-interaction tends to spread a carrier. The trapped electron's energy is taken from its orbital, as calculated in the same structure without that carrier.", "At a charge of +1, it has 1 O at 0.99 Å.", "With self-interaction taken out, the study in r²SCAN traps an electron 0.70 eV from the conduction-band bottom, at a charge of 0. Methods can differ by half an eV or more on such a carrier, even on one structure.", "These further numbers aren't settled. A state at a charge of 0 isn't counted, since a carrier is bound less than in r²SCAN with its self-interaction taken out. If it is counted, then by HSE06's own states, at +1 and 0, (+1/0) lies 0.28 eV below the conduction-band bottom.", "No starting structure put a second electron into the first one's distortion, so a state with two may lie lower than any here, which would deepen its level or add one."]}, "run_times": {"this_property": ["Our DFT code, r²SCAN single point (20 atoms, 36 k-points): 19 s on 4 vCPUs (AMD EPYC).", "Our DFT code, HSE06 single point with band energies (20 atoms, 36 k-points, bands at 6 k-points): 3.0 min on 16 vCPUs (AMD EPYC).", "Our DFT code, r²SCAN single point with band energies (20 atoms, 64 k-points, bands at 4 k-points): 29 s on 4 vCPUs (AMD EPYC).", "Our DFT code, r²SCAN DFPT Γ-point phonons, permittivity and Born charges with their ground state (20 atoms, 60 k-points, further k-points of its own for the field's response): 63 s on 16 vCPUs (AMD EPYC).", "pydefect, finite-size charge corrections, 18 runs: 2 to 3 s each on 4 vCPUs, summing to 37 s.", "Its runs, timed or not, include those on the perfect crystal, and the semilocal search for the defect's structures."]}}